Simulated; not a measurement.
{"formula": "HgF", "space_group": "I4/mmm", "property": "orbital make-up of the electronic states", "method": {"name": "r²SCAN+rVV10, with Löwdin's projections of the states", "program": "our DFT code", "known_error": "In our tests on 61 crystals, our DFT code and VASP agreed within 0.05 eV on a centre and 1 point on a share nine times in ten, but another choice of orbitals often changes a share by 10 to 60% of itself, and typically moves a centre by 0.1 eV, or by 0.3 for an early metal's d and 0.7 for a metal's p."}, "notes": ["Our DFT code projects the states on free atoms' orbitals, made orthogonal by Löwdin's method, and our own script averages over energy, so counts and shares are approximate.", "A shell's centre is the mean energy of the middle 80% of its filled states, over all its element's atoms, and its marks are the means around their 10% and 90% points. Its count includes its share of the bonds, so a formally empty shell has one too.", "What a shell has below the lowest energy that is counted, as in the 2s bands of N, O and F, is left out, so its count can be short.", "Energies are from the valence-band top, and states are counted down to −12 eV, or −17 for Hg 5d. A shell may have gaps between its marks, so its centre is a mean and needn't be a level. Weight in a distant band can pull a mark far out, and the centre too.", "The shares of the highest filled and the lowest empty state are means over any states that are degenerate with them. Those within 0.3 eV can differ, since a flatter band nearby can outweigh that state.", "These states are calculated without spin–orbit coupling, which would split Hg 5d."], "caution": "Some of these results are doubtful; see the notes after them.", "values": {"filled_shells": {"Hg 5d": {"electrons_per_atom": 9.9, "centre_eV": -4.96, "lower_mark_eV": -6.3, "upper_mark_eV": -3.2}, "F 2p": {"electrons_per_atom": 5.7, "centre_eV": -3.29, "lower_mark_eV": -5.7, "upper_mark_eV": -1.7}}, "shares_within_0.3_eV_of_the_valence_band_top_percent": {"F 2p": 16, "Hg 5d": 5, "the rest": 79}, "shares_within_0.3_eV_of_the_conduction_band_bottom_percent": {"F 2p": 15, "Hg 5d": 14, "the rest": 71}, "shares_of_the_highest_filled_state_percent": {"F 2p": 6, "Hg 5d": 4, "the rest": 90}, "shares_of_the_lowest_empty_state_percent": {"Hg 5d": 16, "F 2p": 14, "the rest": 69}}, "structure": {"cell": {"a": 3.592, "c": 11.017}, "sites": [["Hg", "4e", 0, 0, 0.1148], ["F", "4e", 0, 0, 0.3105]], "relaxed_in": "r²SCAN+rVV10", "starting_structure": "a measured one from the Crystallography Open Database"}, "ground_state": {"method": "r²SCAN+rVV10", "program": "our DFT code", "energy_above_hull_meV_per_atom": 0, "magnetic_order": "none"}, "notes_on_the_results": {"notes": ["The rest of the states lies in shells that aren't named, such as most elements' outer s, or in no orbital, as between the atoms. At the valence-band top and conduction-band bottom it is so large that the named shells are a poor description. Most metals' empty p shells aren't projected on, so their neighbours' counts and shares take in part of that weight.", "The remaining notes are on the crystal's structure and ground state.", "In our tests on crystals of molecules, so narrow a gap in r²SCAN+rVV10 was typically 25 to 40% narrower than HSE06's, which may itself be too narrow."]}, "run_times": {"this_property": ["Our DFT code, r²SCAN+rVV10 single point with density of states (4 atoms, 8×8×8 k-mesh, 16×16×16 k-mesh for the density of states): 19 s on 4 vCPUs (Intel Xeon)."]}}